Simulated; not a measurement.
{"formula": "Ti5Co4Au", "space_group": "P4/mmm", "property": "optical response and colour of a metal", "method": {"name": "r²SCAN", "program": "dft", "known_error": "In our tests on 21 metals, its reflectance near 633 nm missed the measured one by 4 percentage points in the median, but by 19 to 28 in copper, TiN and AuAl₂, and in an earlier test by 38 in VN."}, "notes": ["The spectrum is that of independent particles, without local fields or spin–orbit coupling. The free electrons' damping isn't calculated, but taken as 0.1 eV. The transitions between bands are smeared by 0.1 eV, and their lifetimes, which would smooth peaks and dips, are left out.", "A reflectance is a flat surface's at normal incidence, and the colour is that of its mirror reflection in daylight. They and ε are means over polarisations. The film is free-standing and has that mean ε, and the sunlight is AM1.5G. The sphere is far smaller than the wavelength, and a value for a range is a mean over photon energy. The dip is the lowest clear local minimum from 390 to 750 nm, and its place is only rough.", "These are the figures of the magnetic order that is given, and can change much with that order. The plasma energy and colour can be far off if the moments are false.", "The lowest plasmon is taken as the first energy at which ε₁ rises through zero with an ε₂ under 2, or under 5 if that zero is sharp. The strongest peak of energy loss can lie far higher. Over 8 eV ε₁ often grazes zero, so the plasmon can be many eV wide, and another zero could have counted. Its energy hasn't been tested against measurement.", "The remaining notes are on the crystal's structure and ground state.", "r²SCAN puts the magnetic metals Cr, Fe and Co too low in energy beside many of their compounds, so one that has been made can seem unstable, most of all where that element is among its competing phases.", "r²SCAN can give a metal moments that are too large, or that the real one lacks, and can choose the wrong order."], "caution": "The crystal's structure or ground state is in some doubt; see the notes after the results.", "values": {"unscreened_plasma_energy_of_free_electrons_eV": 3.67, "least_unscreened_plasma_energy_over_polarisations_eV": 2.81, "polarisation_of_plasmon_and_onset": "across c", "lowest_plasmon_eV": 14.88, "interband_onset_eV": null, "reflectance_percent": {"450 nm": 52, "550 nm": 46, "633 nm": 45, "650 nm": 46}, "permittivity_at_633_nm": {"ε1": 7.0, "ε2": 16}, "dip_in_reflectance": {"wavelength_nm": 620, "reflectance_percent": 45}, "interband_ε2": {"0.5 eV": 73, "0.75 eV": 39, "1 eV": 22, "1.25 eV": 15, "1.5 eV": 18, "2 eV": 16, "3 eV": 25, "5 eV": 9.9}, "colour_CIELAB": {"L*": 73, "a*": 2, "b*": -6, "C*": 6}, "sunlight_absorbed_by_an_opaque_piece_percent": 46, "daylight_through_a_10_nm_film_percent": 25, "width_of_hyperbolic_range_eV": 0.0, "absorption_of_a_small_sphere_in_water_um2_per_um3": {"400 to 700 nm": 9.7, "700 to 1350 nm": 6.6}, "mean_interband_ε2_from_800_to_2500_nm": 29}, "structure": {"cell": {"a": 2.972, "c": 15.915}, "sites": [["Ti", "1a", 0, 0, 0], ["Ti", "2g", 0, 0, 0.1887], ["Ti", "2g", 0, 0, 0.3782], ["Co", "2h", 0.5, 0.5, 0.0938], ["Co", "2h", 0.5, 0.5, 0.2804], ["Au", "1d", 0.5, 0.5, 0.5]], "relaxed_in": "r²SCAN", "starting_structure": "a guess, made by putting other elements into a known structure and scaling its cell"}, "ground_state": {"method": "r²SCAN", "program": "dft", "energy_above_hull_meV_per_atom": 34, "magnetic_order": "ferromagnetic", "kind_of_order_is_decided_in_this_method": false}, "notes_on_the_results": {"notes": ["The free electrons' plasma energy is 3.67 eV (4.0 across c and 2.8 along c). The plasmon is given for light polarised across c, where the crystal conducts best. That polarisation's ε₁ first rises through zero at 1.28 eV, but with an ε₂ of 14 that is too damped to count as a plasmon. The lowest zero that is sharp, or has little loss, is the plasmon at 14.88 eV.", "Up to 8 eV, the mean ε₂ of the transitions between bands has a local peak of 25 at 3.0 eV. For light polarised across c, the ε₂ of the transitions between bands is already over 1 at 0.3 eV, the lowest energy that is looked at, so no onset is given. A clear window, in which it stays under 1 just above the plasmon, is looked for only where the plasmon lies under 5 eV.", "Between 0.5 and 5 eV, a small sphere of it in water absorbs with its most prominent peak at 1.26 eV, where its cross-section for each volume is 8.2 μm² per μm³ and ε is −1.2 + 14i for the polarisation that absorbs most. By 5 eV that cross-section has risen further, to 54. The sphere's plasmon needs ε₁ near −3.5 and a small ε₂.", "From 1.16 eV to 1.28 eV, ε₁ is negative for one polarisation and positive for another. But to count as hyperbolic it has to be larger in size than ε₂ in both, and no such range is 0.05 eV wide. Within that stretch it comes nearest at 1.24 eV, where ε is −2.3 + 14i across c and 2.4 + 20i along c.", "The remaining notes are on the crystal's structure and ground state.", "The magnetic order is undecided, since the lowest states are too close to rank with confidence."]}, "run_times": {"this_property": ["r²SCAN single point with independent-particle optics (10 atoms, 676 k-points, 338-point k-mesh for the optics, 167 bands, k·p interpolation between the k-points, spin-polarised): 72 s on 16 vCPUs (AMD EPYC)."]}}